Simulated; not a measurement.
{"fragment": "CH3C(C)CH3", "formula": "C4H6", "face": "β-Mo₂N(001)", "about": "Part of a network of reactions for the thermal atomic layer deposition of Mo2N on itself. The slab was cut from the crystal at rev-vdW-DF2's lattice (a = 4.244, c = 7.987 Å), and is 10.3 Å thick, with its lowest 67% of atoms held and Mo and N outermost. In rev-vdW-DF2 it had the lowest surface energy of 12 endings with the film's own formula, of 8 low-index faces that aren't polar, each in its smallest cell. In rev-vdW-DF2's tests of this slab with Cl, CO and an adatom, a finer k-mesh than the energies' moved an energy of adsorption by up to 0.03 eV (1.3%), a wider cell (where the site was the same) by 0.01 eV (0.4%), and more held layers by 0.01 eV (0.6%), where the percentages are of those energies' mean size. In rev-vdW-DF2 3.5% of the bulk crystal's phonon modes are imaginary, down to 125i cm⁻¹, so it may distort, though this slab didn't. By that functional's static energies this ending would take up more N wherever the film is stable, so a lone fragment here binds to a face that would probably be partly covered. Vibrations are taken on a rigid slab, so by the reduced mass the stretch of a bond to one of its N, other than H's, can be a quarter or more too low. The film is taken to be this form of the crystal, though it may grow in another, or be amorphous.", "method": "Plane-wave PAW DFT. rev-vdW-DF2 made the structures and vibrations, from starts that learned potentials proposed, and r²SCAN+rVV10, optB88-vdW and RPBE are single points on those structures. optB88-vdW is close kin to rev-vdW-DF2, so their agreement shows little, and RPBE has no dispersion, so it binds large fragments too weakly. A star marks what is adsorbed. Each fragment is alone in its cell on a clean face, where a film that grows is crowded and rough. Energies are electronic, with no zero-point energy unless they say so. The slab is Mo72N36, with its lowest 72 atoms held, in a cell of 1.08 nm² by 27.5 Å, with a dipole correction. Its k-mesh is 2×2 shifted for structures and 3×3 shifted for energies, which are extrapolated from a Gaussian smearing of 0.2 eV. Each energy had a search for lower electronic states. rev-vdW-DF2's also tested for a magnet, and the other methods have spin only where it found one. Free molecules and solids were relaxed in rev-vdW-DF2 too, in cells and meshes of their own, and each method has one cutoff for them and the slab. Atoms count as bonded within 1.22 times the sum of their covalent radii plus 0.1 Å, and hollows of different stacking aren't told apart. Wavenumbers are with the slab held still, so by the reduced mass the stretch of a bond to one of its atoms is too low, by up to about half where that atom is much the lighter.", "search": "The learned potential PET-MAD relaxed 112 starts, which were made by docking it at random sites. It then tried 64 changes to the lowest. Another learned potential relaxed 144 more starts. DFT relaxed 4 of the proposed structures.", "known_errors": ["Against 9 binding energies of H, O and small molecules on Ru, Rh and Ir, derived from measurements, the mean absolute error was 0.33 eV (29% of the mean size) in rev-vdW-DF2, 0.49 (43%) in r²SCAN+rVV10, 0.33 (29%) in optB88-vdW and 0.29 (25%) in RPBE. In rev-vdW-DF2, all of them were too strong. RPBE's error is mostly that of NH₃ and two alkanes, which it binds too weakly or not at all. In rev-vdW-DF2, 7 differences between them of over 0.2 eV (0.61 on average) were 25% off, and 100% had the right sign. So rev-vdW-DF2 missed our pass mark (0.2 eV and 25%, with differences under 50% off and 85% right in sign). Trends between faces are barely tested. No measured case had a halogen, a precursor or a large ligand, or was on Mo or a compound.", "A random 75 early fragments were searched again, about three times as hard and from another seed. In rev-vdW-DF2 that found a state over 0.1 eV lower (3% of a mean formation energy) in 6 of them, by at most 0.8 eV. The larger ones among them had had about 50 to 65 starts on PET-MAD, where later ones have 112."], "formation_energy_eV": {"reaction": "4 CH4(g) → CH3C(C)CH3* + 5 H2(g)", "rev-vdW-DF2": 2.28, "r²SCAN+rVV10": 2.64, "optB88-vdW": 2.31, "RPBE": 3.72, "range": "1.44 eV, 53% of their mean size (0.36 eV without RPBE)", "signs": "agree"}, "in_rev-vdW-DF2": {"bonded": "C to 4 Mo; C to 1 Mo", "bonds_to_the_slab_Å": {"C1–Mo(s)": [2.19, 2.23, 2.24, 2.29], "C2–Mo(s)": [2.39]}, "own_bonds_Å": {"C1–C2": 1.44, "C2–C3": 1.52, "C2–C7": 1.52}, "bader_charge_e": -1.03, "bader_charges_e": {"C1": -0.87, "C2": -0.13, "C3": 0.02, "C7": 0.02}, "work_function_eV": {"clean": 4.15, "with_it": 3.99}, "d_band_centre_of_the_bonded_atoms_when_clean_eV": -0.3, "largest_move_of_a_slab_atom_Å": 0.17, "wavenumbers_cm-1": "76 104 148 187 200 218 294 372 415 511 560 780 917 949 994 1022 1139 1280 1343 1363 1391 1409 1421 1444 2885 2889 2935 2937 2970 2970", "poses_and_their_eV_above_it_on_the_structures_mesh": [["C to 4 Mo; C to 1 Mo", 0.0], ["C to 4 Mo; C to 1 Mo", 0.17], ["C to 3 Mo; C to 1 Mo (×2); H to 1 Mo", 0.54]], "structure_Å": "C1 0.00 0.00 0.78; C2 0.62 0.61 1.92; C3 -0.15 1.61 2.77; H4 -0.66 1.08 3.59; H5 -0.92 2.16 2.21; H6 0.52 2.36 3.23; C7 1.61 -0.17 2.76; H8 2.15 -0.95 2.20; H9 2.38 0.49 3.21; H10 1.08 -0.67 3.59; Mo(s) 1.38 1.37 -0.22; Mo(s) -1.46 -1.45 -0.24; Mo(s) 1.33 -1.47 -0.26; Mo(s) -1.46 1.34 -0.26"}, "run_times": ["a search for a fragment's poses with the learned potential PET-MAD (118 atoms): 749 s on 16 vCPUs (Intel Xeon).", "relaxations with a learned potential, and not DFT (118 atoms): 23 s on one shared H100.", "rev-vdW-DF2 relaxation of a slab, 5 runs (108 to 118 atoms): 56 to 485 s each on 16 vCPUs (AMD EPYC, Intel Xeon).", "rev-vdW-DF2 single point on a slab, with a search for lower electronic states, 3 runs (108 to 118 atoms): 31 to 1,487 s each on 16 vCPUs (AMD EPYC, Intel Xeon).", "r²SCAN+rVV10 single point on a slab, with a search for lower electronic states, 2 runs (108 to 118 atoms): 227 to 282 s each on 16 vCPUs (AMD EPYC).", "optB88-vdW single point on a slab, with a search for lower electronic states, 2 runs (108 to 118 atoms): 95 to 159 s each on 16 vCPUs (Intel Xeon).", "RPBE single point on a slab, with a search for lower electronic states, 2 runs (108 to 118 atoms): 122 to 140 s each on 16 vCPUs (Intel Xeon).", "rev-vdW-DF2 force constants of an adsorbate by finite differences in the DFT code, 2 runs (118 atoms): 570 to 1,977 s each on 16 vCPUs (AMD EPYC, Intel Xeon)."]}